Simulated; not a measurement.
{"formula": "Sc6Ir5Sn", "space_group": "Immm", "property": "orbital make-up of the electronic states", "method": {"name": "r²SCAN, with Löwdin's projections of the states", "program": "our DFT code", "known_error": "In our tests on 61 crystals, our DFT code and VASP agreed within 0.05 eV on a centre and 1 point on a share nine times in ten, but another choice of orbitals often changes a share by 10 to 60% of itself, and typically moves a centre by 0.1 eV, or by 0.3 for an early metal's d and 0.7 for a metal's p."}, "notes": ["Our DFT code projects the states on free atoms' orbitals, made orthogonal by Löwdin's method, and our own script averages over energy, so counts and shares are approximate.", "A shell's centre is the mean energy of the middle 80% of its filled states, over all its element's atoms, and its marks are the means around their 10% and 90% points. Its count includes its share of the bonds, so a formally empty shell has one too.", "Energies are from the Fermi level, and states are counted down to −12 eV, or −17 for Sc 3d, Sn 5s and Sn 5p. A shell may have gaps between its marks, so its centre is a mean and needn't be a level. Weight in a distant band can pull a mark far out, and the centre too.", "Densities of states are of both spins, and are converged to about 5%, except beside narrow peaks and in dips. Those at the Fermi level are averaged over about 0.1 eV, so beside a steep edge they take in its tail.", "The rest of the states lies in shells that aren't named, such as most elements' outer s, or in no orbital, as between the atoms. Most metals' empty p shells aren't projected on, so their neighbours' counts and shares take in part of that weight.", "The d shell of Sc is wide enough to take in part of the neighbours' states, so its weight in the filled states and at the Fermi level can be too high.", "These states are calculated without spin–orbit coupling, which would split Ir 5d and Sn 5p."], "structure": {"cell": {"a": 4.613, "b": 6.55, "c": 13.862}, "sites": [["Sc", "4g", 0, 0.2343, 0], ["Sc", "8l", 0, 0.2572, 0.3277], ["Ir", "2b", 0, 0.5, 0.5], ["Ir", "4i", 0, 0, 0.1673], ["Ir", "4j", 0.5, 0, 0.3355], ["Sn", "2c", 0.5, 0.5, 0]], "relaxed_in": "r²SCAN", "starting_structure": "a calculated one from the Alexandria database"}, "values": {"filled_shells": {"Sc 3d": {"electrons_per_atom": 1.9, "centre_eV": -3.01, "lower_mark_eV": -5.0, "upper_mark_eV": -0.9}, "Ir 5d": {"electrons_per_atom": 8.1, "centre_eV": -3.15, "lower_mark_eV": -4.5, "upper_mark_eV": -1.8}, "Sn 5s": {"electrons_per_atom": 1.4, "centre_eV": -8.54, "lower_mark_eV": -9.5, "upper_mark_eV": -3.5}, "Sn 5p": {"electrons_per_atom": 3.1, "centre_eV": -3.58, "lower_mark_eV": -5.8, "upper_mark_eV": -1.1}}, "states_at_the_fermi_level_per_eV_per_atom": 0.4, "mean_states_per_eV_per_atom_in_ranges_from_the_fermi_level": {"−1.5 to 0 eV": 0.35, "−0.3 to 0 eV": 0.27, "0 to 0.3 eV": 0.53, "0 to 1.5 eV": 0.81}, "shares_at_the_fermi_level_percent": {"Ir 5d": 57, "Sc 3d": 20, "Sn 5p": 6, "Sn 5s": 2, "the rest": 15}, "states_at_the_fermi_level_per_eV_per_atom_of_its_element": {"Sc 3d": 0.16, "Ir 5d": 0.55, "Sn 5s": 0.1, "Sn 5p": 0.27}}, "ground_state": {"method": "r²SCAN", "program": "our DFT code", "energy_above_hull_meV_per_atom": 76, "magnetic_order": "none"}, "notes_on_the_results": {"notes": ["Within 1.5 eV of the Fermi level the density of states, per eV and atom and averaged over about 0.1 eV, is highest (1.35) at the upper end of that range. Within 1.5 eV of the Fermi level it is lowest (0.18) at −0.30 eV."]}, "run_times": {"this_property": ["Our DFT code, r²SCAN single point with density of states (12 atoms, 8×8×8 k-mesh, 15×15×15 k-mesh for the density of states): 1.7 min on 16 vCPUs (Intel Xeon)."]}}